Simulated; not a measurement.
{"formula": "Mg2B25", "space_group": "P-4n2", "property": "electronic permittivity and Born charges", "method": {"name": "HSE06 perturbation theory, with the ions held, on the structure from r²SCAN, in its magnetic order", "program": "dft", "known_error": "In our tests of HSE06 on 15 magnetic insulators, beside four in which it gave no value or didn't finish, the electronic permittivity was typically 6% from the measured one, and no crystal's mean error was much over 10%, except in two compounds of Eu, whose values were 20 and 51% too high."}, "notes": ["HSE06, or a U, can also open a gap in a crystal that is really a metal, and an insulator's response then doesn't apply to it.", "The indices and the reflectance, at normal incidence, hold well below the gap and above the vibrations, and the polarisability is by Clausius and Mossotti's relation. A single permittivity is a mean over directions, and the single index and the reflectance follow from the mean electronic permittivity. The principal indices are listed lowest first, and the birefringence is their spread.", "Tensors have x along a and y in the plane of a and b, and a Born tensor is that of the atom at its site's listed position, with a row for each direction of the field. An element's sites are numbered in the structure's order.", "The structure's stability wasn't tested in HSE06."], "caution": "Some of these results are doubtful; see the notes after them.", "structure": {"cell": {"a": 9.063, "c": 5.051}, "sites": [["Mg", "2a", 0, 0, 0], ["Mg", "2c", 0, 0.5, 0.25], ["B", "2b", 0, 0, 0.5], ["B", "8i", 0.0773, 0.2407, 0.9149], ["B", "8i", 0.0807, 0.3264, 0.5983], ["B", "8i", 0.0921, 0.7694, 0.0878], ["B", "8i", 0.0997, 0.6921, 0.4154], ["B", "8i", 0.1211, 0.1343, 0.619], ["B", "8i", 0.2371, 0.2527, 0.4156]], "relaxed_in": "r²SCAN", "starting_structure": "a guess, made by putting other elements into another crystal's structure, and relaxing or resizing it with learned potentials"}, "values": {"electronic_permittivity": 8.62, "refractive_index": 2.94, "principal_refractive_indices": [2.834, 2.984, 2.984], "birefringence": 0.15, "reflectance_below_the_gap": 0.242, "electronic_polarisability_Å3_per_formula_unit": 35.5, "electronic_permittivity_tensor": [[8.91, 0, 0], [0, 8.91, 0], [0, 0, 8.03]], "born_charges_e": [{"site": "Mg1", "mean": 2.35, "tensor": [[2.34, 0.01, 0], [-0.01, 2.34, 0], [0, 0, 2.37]]}, {"site": "Mg2", "mean": 2.36, "tensor": [[2.54, 0.08, 0], [0.08, 2.54, 0], [0, 0, 2.0]]}, {"site": "B1", "mean": -1.94, "tensor": [[-2.69, -0.21, 0], [0.21, -2.69, 0], [0, 0, -0.43]]}, {"site": "B2", "mean": -0.17, "tensor": [[-0.07, -0.16, -0.11], [-0.21, -0.38, -0.09], [-0.37, -0.1, -0.06]]}, {"site": "B3", "mean": -0.14, "tensor": [[0.26, -0.06, 0.03], [0.01, -0.43, 0.04], [0.38, 0.11, -0.25]]}, {"site": "B4", "mean": -0.48, "tensor": [[-0.46, 0.18, 0.09], [0.27, -0.72, -0.03], [0.32, -0.1, -0.28]]}, {"site": "B5", "mean": -0.04, "tensor": [[0.32, -0.05, -0.04], [-0.14, -0.29, 0], [-0.41, 0.03, -0.15]]}, {"site": "B6", "mean": 0.36, "tensor": [[0.76, 0.34, -0.13], [0.29, 0.72, -0.08], [0.42, 0.39, -0.4]]}, {"site": "B7", "mean": -0.22, "tensor": [[-0.35, -0.08, -0.04], [-0.05, -0.45, 0], [0, -0.15, 0.15]]}]}, "ground_state": {"method": "r²SCAN", "program": "dft", "energy_above_hull_meV_per_atom": 0, "magnetic_order": "ferromagnetic", "kind_of_order_is_decided_in_this_method": false}, "notes_on_the_results": {"notes": ["The crystal has no gap in r²SCAN, and a separate run found one of 0.31 eV in HSE06.", "Where the gap without exact exchange is narrow or closed, as it is here, HSE06's electronic permittivity can be far off.", "The remaining notes are on the crystal's structure and ground state.", "The magnetic order is undecided, since a rougher run with opposed spins, which are slight within the atomic spheres, ended near or below parallel spins and wasn't followed up. DFT often gives a metal weak moments that the real one lacks, so this one's may not be real."]}, "run_times": {"this_property": ["HSE06 single point (54 atoms, 24 k-points, spin-polarised): 58 s on 16 vCPUs (AMD EPYC).", "HSE06 DFPT permittivity and Born charges with their ground state (54 atoms, 24 k-points, further k-points of its own for the field's response, spin-polarised): 41 min on 32 vCPUs (Intel Xeon).", "Together these used 22 vCPU-hours."]}}